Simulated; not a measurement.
{"material": "amorphous Al₁O₁.₂₉N₀.₁₄ on AlGaAs₂", "family": "amorphous insulators on silicon, germanium and other cubic channels", "design": {"channel": "AlGaAs2", "host": "Al", "guest": null, "share": 0.4, "nitrogen": 0.1}, "what": "one periodic stack of amorphous Al₁O₁.₂₉N₀.₁₄ and AlGaAs₂(001), with two interfaces", "formula": "Al90Ga24As40N10O96", "method": "A stack is periodic, with two abrupt interfaces on AlGaAs₂(001), and has no native oxide, interlayer, hydrogen or fixed charge. Both of the channel's faces end in Al and Ga. The insulator has just enough extra anions to take the electrons of the faces' cut bonds. The channel is an unstrained, ordered cell of eight atoms, and not a random alloy. The insulator was melted and quenched between the faces by the learned potential PET-MAD, with every mass set to 25 u, under restraints that keep the channel whole, its back bonds free of anions, the anions apart and the film unpolarised. Then r²SCAN relaxed it for up to about eight steps at one k-point, with the channel's inner planes held, and lined up the two sides by the potentials at their atoms. The insulator's edges are medians over 6 cells of the glass alone, which PET-MAD quenched and r²SCAN relaxed. They are from PBE0 with 1/ε∞ of exact exchange, in one snapshot of PET-MAD's zero-point and 300 K vibrations. The channel's edges are HSE06's at r²SCAN's lattice, with the valence edge raised as spin–orbit coupling raises r²SCAN's. The code is our DFT code, but for the channel's lattice and spin–orbit shift and the glass's ε∞, which are VASP's.", "check_against_measurements": {"summary": "This method failed its check, against internal photoemission from one group on 12 channels and photoemission from seven groups on silicon. Between channels, a change in the insulator's conduction edge over the channel's valence edge was 0.68 eV off (root mean square), where 0.5 was allowed and predicting no change gives 0.70. A change of insulator was 0.69 eV off for electrons, against 0.64, and 0.87 for holes, against 0.92. Without silica, both were about twice as far off as predicting no change. Against internal photoemission, the conduction edges of insulators other than silica lay 0.5 eV too low on silicon, on average, and 0.5 eV too high on germanium. Barriers for holes were 0.7 eV too high on average, and Al₂O₃'s and HfO₂'s on silicon 0.9 to 2.3 eV too high. Nine of the alloy channels weren't compared, SiGe among them. The channel's gap, which the barrier for electrons subtracts, is unchecked, as are the density, the permittivity and the bonds.", "properties": {}}, "caveats": ["The potential feels no long-range field, and it sets where the ions near the interface end up, and so the interface's dipole. Melting eight pairs again in r²SCAN moved their mean barriers by up to 0.7 eV, and the standard errors leave that out.", "A stack has a gap if r²SCAN gives it over 0.3 eV at its one k-point. The others are averaged in, and the mean is unsound if they are the majority.", "By our own rule, a cell is partly crystallised if its cations' strongest Bragg peak is over half a perfect crystal's. Glassy ones have 0.15 to 0.4 of it, and some lie between.", "The hybrid's gaps of these glasses can miss those of real films by about 2 eV either way. Silica's is 9.9 eV against a measured 8.9 (Afanas'ev and Stesmans, 2000)."], "this_stack": {"electron_barrier_ev": 0.746, "hole_barrier_ev": 3.996, "r2scan_gap_at_one_k_point_ev": 1.979}, "mean_of_all_stacks": {"electron_barrier_ev": 1.257, "hole_barrier_ev": 3.487, "percent_with_a_gap": 100.0}, "partly_crystallised": false, "strongest_bragg_peak_of_the_cations": 0.226, "mean_atom_of_the_channel_faces": {"bonds_to_insulator_anions": 2.125, "bonds_to_insulator_cations": 0.562, "bonds_along_the_face": 0.0, "share_with_under_four_bonds": 0.0}, "largest_force_left_ev_angstrom": 0.044, "quench_ps": 13.8, "structure_from_learned_potential": {"lattice_angstrom": [[11.347, 0.0, 0.0], [0.0, 11.347, 0.0], [0.0, 0.0, 32.553]], "sites_fractional": [["Al", 0.0151, 0.9978, 0.4538], ["Ga", 0.2181, 0.221, 0.4329], ["Al", 0.9618, 0.4825, 0.4379], ["Ga", 0.2647, 0.7607, 0.4323], ["Al", 0.4472, 0.9688, 0.4372], ["Ga", 0.7606, 0.2667, 0.4264], ["Al", 0.5005, 0.5138, 0.4551], ["Ga", 0.7033, 0.7425, 0.4263], ["As", 0.1066, 0.3702, 0.3944], ["As", 0.364, 0.1198, 0.3916], ["As", 0.1149, 0.8758, 0.3943], ["As", 0.3771, 0.6119, 0.3952], ["As", 0.606, 0.3824, 0.3944], ["As", 0.8783, 0.1071, 0.3978], ["As", 0.5961, 0.8818, 0.3881], ["As", 0.8618, 0.6266, 0.3928], ["Al", 0.9924, 0.2393, 0.3495], ["Ga", 0.2401, 0.9932, 0.3483], ["Al", 0.9967, 0.7475, 0.3498], ["Ga", 0.2446, 0.4964, 0.3508], ["Al", 0.4964, 0.2485, 0.3497], ["Ga", 0.7456, 0.9983, 0.3497], ["Al", 0.4894, 0.7389, 0.3476], ["Ga", 0.7409, 0.4956, 0.3491], ["As", 0.1246, 0.125, 0.305], ["As", 0.3754, 0.375, 0.305], ["As", 0.1246, 0.625, 0.305], ["As", 0.3754, 0.875, 0.305], ["As", 0.6246, 0.125, 0.305], ["As", 0.8754, 0.375, 0.305], ["As", 0.6246, 0.625, 0.305], ["As", 0.8754, 0.875, 0.305], ["Al", 0.0, 0.0, 0.2614], ["Ga", 0.25, 0.25, 0.2614], ["Al", 0.0, 0.5, 0.2614], ["Ga", 0.25, 0.75, 0.2614], ["Al", 0.5, 0.0, 0.2614], ["Ga", 0.75, 0.25, 0.2614], ["Al", 0.5, 0.5, 0.2614], ["Ga", 0.75, 0.75, 0.2614], ["As", 0.1246, 0.375, 0.2179], ["As", 0.3754, 0.125, 0.2179], ["As", 0.1246, 0.875, 0.2179], ["As", 0.3754, 0.625, 0.2179], ["As", 0.6246, 0.375, 0.2179], ["As", 0.8754, 0.125, 0.2179], ["As", 0.6246, 0.875, 0.2179], ["As", 0.8754, 0.625, 0.2179], ["Al", 0.0, 0.25, 0.1743], ["Ga", 0.25, 0.0, 0.1743], ["Al", 0.0, 0.75, 0.1743], ["Ga", 0.25, 0.5, 0.1743], ["Al", 0.5, 0.25, 0.1743], ["Ga", 0.75, 0.0, 0.1743], ["Al", 0.5, 0.75, 0.1743], ["Ga", 0.75, 0.5, 0.1743], ["As", 0.1246, 0.125, 0.1307], ["As", 0.3754, 0.375, 0.1307], ["As", 0.1246, 0.625, 0.1307], ["As", 0.3754, 0.875, 0.1307], ["As", 0.6246, 0.125, 0.1307], ["As", 0.8754, 0.375, 0.1307], ["As", 0.6246, 0.625, 0.1307], ["As", 0.8754, 0.875, 0.1307], ["Al", 0.0102, 0.9945, 0.0831], ["Ga", 0.2469, 0.2541, 0.0872], ["Al", 0.0024, 0.5007, 0.0872], ["Ga", 0.2523, 0.75, 0.0834], ["Al", 0.5046, 0.9981, 0.0889], ["Ga", 0.7549, 0.25, 0.087], ["Al", 0.505, 0.4965, 0.0839], ["Ga", 0.7579, 0.7442, 0.0867], ["As", 0.1288, 0.3843, 0.0419], ["As", 0.3876, 0.1373, 0.0501], ["As", 0.1438, 0.8823, 0.0358], ["As", 0.3762, 0.6162, 0.0369], ["As", 0.6441, 0.3774, 0.0415], ["As", 0.8887, 0.1359, 0.0396], ["As", 0.6388, 0.8799, 0.0473], ["As", 0.8913, 0.629, 0.0428], ["Al", 0.9854, 0.2921, 0.9967], ["Ga", 0.2996, 0.0163, 0.9982], ["Al", 0.0337, 0.7292, 0.9938], ["Ga", 0.23, 0.5096, 0.9879], ["Al", 0.5345, 0.2258, 0.0042], ["Ga", 0.7453, 0.03, 0.9996], ["Al", 0.487, 0.7766, 0.0064], ["Ga", 0.7799, 0.4986, 0.9967], ["Al", 0.8869, 0.0195, 0.6227], ["Al", 0.0776, 0.907, 0.6484], ["O", 0.1989, 0.1594, 0.7951], ["Al", 0.2187, 0.0241, 0.577], ["Al", 0.9527, 0.8495, 0.7325], ["Al", 0.4572, 0.2101, 0.5743], ["Al", 0.0063, 0.1082, 0.7127], ["Al", 0.5625, 0.9442, 0.9602], ["O", 0.9213, 0.6579, 0.7395], ["Al", 0.595, 0.1473, 0.498], ["Al", 0.3561, 0.2651, 0.9397], ["Al", 0.8196, 0.5044, 0.563], ["Al", 0.5149, 0.6928, 0.8704], ["O", 0.2878, 0.2204, 0.6533], ["O", 0.4285, 0.0319, 0.8377], ["O", 0.6717, 0.9483, 0.8526], ["Al", 0.6505, 0.7084, 0.7875], ["O", 0.3566, 0.4668, 0.4853], ["Al", 0.8912, 0.9197, 0.9338], ["O", 0.4757, 0.2344, 0.5212], ["O", 0.6871, 0.2076, 0.6757], ["O", 0.8679, 0.5213, 0.7997], ["Al", 0.5251, 0.9402, 0.7404], ["Al", 0.4807, 0.7293, 0.6727], ["Al", 0.9688, 0.4564, 0.8389], ["O", 0.3341, 0.7302, 0.6556], ["Al", 0.8747, 0.2667, 0.7558], ["O", 0.2764, 0.6031, 0.8745], ["Al", 0.242, 0.3445, 0.6167], ["Al", 0.7578, 0.2594, 0.5924], ["N", 0.284, 0.1126, 0.9487], ["O", 0.4007, 0.2114, 0.8891], ["Al", 0.0082, 0.864, 0.5475], ["O", 0.1364, 0.1378, 0.5589], ["O", 0.6979, 0.04, 0.5195], ["Al", 0.3673, 0.5024, 0.899], ["Al", 0.527, 0.7896, 0.5805], ["Al", 0.1249, 0.6239, 0.8742], ["Al", 0.2735, 0.8554, 0.8517], ["O", 0.62, 0.7561, 0.5385], ["O", 0.0655, 0.3354, 0.8139], ["O", 0.6934, 0.2517, 0.4799], ["Al", 0.3391, 0.0738, 0.6417], ["O", 0.6249, 0.3559, 0.8239], ["O", 0.8084, 0.9007, 0.7201], ["N", 0.4803, 0.3123, 0.7106], ["Al", 0.0829, 0.6047, 0.573], ["O", 0.9925, 0.9152, 0.6016], ["Al", 0.8755, 0.4619, 0.9201], ["Al", 0.3314, 0.3279, 0.6905], ["Al", 0.4191, 0.3262, 0.7626], ["Al", 0.9705, 0.4272, 0.6311], ["O", 0.3011, 0.4468, 0.6562], ["O", 0.2448, 0.9207, 0.8025], ["Al", 0.7523, 0.2877, 0.8435], ["Al", 0.9377, 0.6751, 0.797], ["O", 0.7971, 0.5527, 0.5123], ["O", 0.1853, 0.5165, 0.5467], ["O", 0.1353, 0.7889, 0.8684], ["Al", 0.7439, 0.3559, 0.6792], ["Al", 0.1308, 0.1255, 0.9299], ["Al", 0.752, 0.0599, 0.7017], ["O", 0.8905, 0.3874, 0.9702], ["O", 0.002, 0.8188, 0.7845], ["Al", 0.2702, 0.791, 0.6111], ["Al", 0.1478, 0.291, 0.7694], ["O", 0.8466, 0.1289, 0.5847], ["O", 0.482, 0.3036, 0.964], ["O", 0.4201, 0.9052, 0.9841], ["O", 0.0435, 0.0284, 0.8344], ["O", 0.5855, 0.6498, 0.4541], ["N", 0.7441, 0.9871, 0.6491], ["O", 0.4484, 0.6, 0.7014], ["Al", 0.5569, 0.4978, 0.7212], ["Al", 0.6081, 0.0431, 0.6228], ["Al", 0.347, 0.3361, 0.5177], ["N", 0.7432, 0.9845, 0.9401], ["Al", 0.5018, 0.265, 0.8516], ["O", 0.788, 0.7454, 0.8117], ["Al", 0.658, 0.051, 0.8959], ["N", 0.7567, 0.5535, 0.9425], ["Al", 0.0959, 0.9439, 0.7907], ["Al", 0.3399, 0.0758, 0.7949], ["Al", 0.7166, 0.8761, 0.5204], ["O", 0.0135, 0.8654, 0.4841], ["O", 0.5622, 0.6286, 0.8238], ["Al", 0.2926, 0.8223, 0.5164], ["O", 0.3982, 0.0221, 0.7481], ["O", 0.5643, 0.9329, 0.5904], ["O", 0.8564, 0.9123, 0.5427], ["O", 0.1404, 0.0918, 0.4594], ["O", 0.7546, 0.7056, 0.6633], ["Al", 0.5278, 0.9183, 0.8331], ["O", 0.2215, 0.272, 0.4927], ["O", 0.5133, 0.001, 0.9119], ["Al", 0.2957, 0.5903, 0.681], ["O", 0.6692, 0.6001, 0.7484], ["O", 0.3708, 0.7898, 0.5655], ["Al", 0.028, 0.6379, 0.6963], ["O", 0.9403, 0.81, 0.964], ["O", 0.5611, 0.8419, 0.6976], ["O", 0.4259, 0.2268, 0.8023], ["O", 0.5921, 0.0891, 0.9873], ["O", 0.1326, 0.2234, 0.8846], ["O", 0.5975, 0.4764, 0.4968], ["O", 0.1788, 0.9055, 0.5433], ["Al", 0.2168, 0.5459, 0.4961], ["O", 0.8448, 0.3841, 0.8718], ["O", 0.1283, 0.6262, 0.9718], ["O", 0.172, 0.6072, 0.7089], ["O", 0.6424, 0.4798, 0.6733], ["O", 0.999, 0.0463, 0.6624], ["Al", 0.0585, 0.926, 0.8778], ["N", 0.2721, 0.4109, 0.9353], ["O", 0.053, 0.9852, 0.7401], ["O", 0.013, 0.7094, 0.5394], ["N", 0.2211, 0.7053, 0.4868], ["O", 0.4952, 0.5975, 0.9118], ["O", 0.3555, 0.8768, 0.4675], ["O", 0.0702, 0.2536, 0.9539], ["O", 0.2699, 0.3416, 0.7417], ["O", 0.607, 0.1896, 0.5939], ["O", 0.3466, 0.3277, 0.5746], ["O", 0.9605, 0.1022, 0.5002], ["Al", 0.5497, 0.1747, 0.6987], ["O", 0.9585, 0.5157, 0.5851], ["Al", 0.6685, 0.6399, 0.502], ["O", 0.8295, 0.3432, 0.632], ["O", 0.2395, 0.9771, 0.8835], ["O", 0.5669, 0.8484, 0.7839], ["Al", 0.0899, 0.1825, 0.8356], ["O", 0.9027, 0.8675, 0.8807], ["O", 0.8606, 0.1346, 0.7263], ["O", 0.5269, 0.0496, 0.4688], ["O", 0.6609, 0.7377, 0.8862], ["O", 0.7514, 0.7808, 0.4794], ["O", 0.8486, 0.2326, 0.8067], ["O", 0.0259, 0.8012, 0.6854], ["O", 0.618, 0.061, 0.7292], ["Al", 0.123, 0.3637, 0.9155], ["Al", 0.6412, 0.6546, 0.9335], ["O", 0.7809, 0.3507, 0.5493], ["O", 0.025, 0.0115, 0.923], ["O", 0.0593, 0.559, 0.471], ["O", 0.0448, 0.6031, 0.8278], ["O", 0.6495, 0.19, 0.8713], ["Al", 0.3685, 0.0591, 0.8982], ["O", 0.85, 0.3883, 0.4559], ["O", 0.364, 0.0904, 0.5868], ["Al", 0.7217, 0.8428, 0.6789], ["O", 0.5826, 0.7735, 0.9625], ["Al", 0.7683, 0.8233, 0.8593], ["O", 0.427, 0.8106, 0.8555], ["Al", 0.7368, 0.3986, 0.4978], ["Al", 0.8461, 0.0672, 0.5341], ["Al", 0.0565, 0.7133, 0.4873], ["O", 0.5469, 0.698, 0.625], ["Al", 0.6736, 0.6008, 0.638], ["O", 0.038, 0.2469, 0.7355], ["Al", 0.8165, 0.5302, 0.7483], ["O", 0.7035, 0.5472, 0.5911], ["O", 0.9607, 0.5288, 0.6692], ["Al", 0.1111, 0.1614, 0.5081], ["N", 0.0323, 0.4867, 0.8951], ["O", 0.1458, 0.7049, 0.6075], ["Al", 0.5347, 0.4781, 0.82], ["O", 0.4873, 0.0793, 0.6589], ["N", 0.2302, 0.9495, 0.6299], ["N", 0.8038, 0.3843, 0.7287], ["O", 0.0944, 0.3482, 0.6199], ["O", 0.4793, 0.4665, 0.7701], ["O", 0.4417, 0.421, 0.8588]]}, "structure_after_r2scan": {"lattice_angstrom": [[11.347, 0.0, 0.0], [0.0, 11.347, 0.0], [0.0, 0.0, 32.553]], "sites_fractional": [["Al", 0.0207, 0.998, 0.453], ["Ga", 0.2219, 0.2221, 0.4328], ["Al", 0.9658, 0.4825, 0.4378], ["Ga", 0.27, 0.7602, 0.4322], ["Al", 0.4508, 0.9698, 0.4367], ["Ga", 0.7661, 0.2653, 0.4267], ["Al", 0.5066, 0.5135, 0.4542], ["Ga", 0.7085, 0.7421, 0.4257], ["As", 0.1102, 0.3703, 0.3946], ["As", 0.3659, 0.1206, 0.3914], ["As", 0.1194, 0.8747, 0.3948], ["As", 0.3801, 0.6121, 0.3951], ["As", 0.6106, 0.3805, 0.3952], ["As", 0.8812, 0.1069, 0.3981], ["As", 0.6007, 0.8832, 0.3888], ["As", 0.8652, 0.6265, 0.3928], ["Al", 0.994, 0.2403, 0.3495], ["Ga", 0.2419, 0.9948, 0.3479], ["Al", 0.9985, 0.7487, 0.3496], ["Ga", 0.2463, 0.4973, 0.3503], ["Al", 0.4981, 0.2493, 0.3496], ["Ga", 0.7478, 0.9999, 0.3493], ["Al", 0.4923, 0.7412, 0.3477], ["Ga", 0.7424, 0.4963, 0.3489], ["As", 0.1246, 0.125, 0.305], ["As", 0.3754, 0.375, 0.305], ["As", 0.1246, 0.625, 0.305], ["As", 0.3754, 0.875, 0.305], ["As", 0.6246, 0.125, 0.305], ["As", 0.8754, 0.375, 0.305], ["As", 0.6246, 0.625, 0.305], ["As", 0.8754, 0.875, 0.305], ["Al", 0.0, 0.0, 0.2614], ["Ga", 0.25, 0.25, 0.2614], ["Al", 0.0, 0.5, 0.2614], ["Ga", 0.25, 0.75, 0.2614], ["Al", 0.5, 0.0, 0.2614], ["Ga", 0.75, 0.25, 0.2614], ["Al", 0.5, 0.5, 0.2614], ["Ga", 0.75, 0.75, 0.2614], ["As", 0.1246, 0.375, 0.2179], ["As", 0.3754, 0.125, 0.2179], ["As", 0.1246, 0.875, 0.2179], ["As", 0.3754, 0.625, 0.2179], ["As", 0.6246, 0.375, 0.2179], ["As", 0.8754, 0.125, 0.2179], ["As", 0.6246, 0.875, 0.2179], ["As", 0.8754, 0.625, 0.2179], ["Al", 0.0, 0.25, 0.1743], ["Ga", 0.25, 0.0, 0.1743], ["Al", 0.0, 0.75, 0.1743], ["Ga", 0.25, 0.5, 0.1743], ["Al", 0.5, 0.25, 0.1743], ["Ga", 0.75, 0.0, 0.1743], ["Al", 0.5, 0.75, 0.1743], ["Ga", 0.75, 0.5, 0.1743], ["As", 0.1246, 0.125, 0.1307], ["As", 0.3754, 0.375, 0.1307], ["As", 0.1246, 0.625, 0.1307], ["As", 0.3754, 0.875, 0.1307], ["As", 0.6246, 0.125, 0.1307], ["As", 0.8754, 0.375, 0.1307], ["As", 0.6246, 0.625, 0.1307], ["As", 0.8754, 0.875, 0.1307], ["Al", 0.0088, 0.995, 0.0834], ["Ga", 0.2461, 0.2543, 0.0878], ["Al", 0.0014, 0.5009, 0.0868], ["Ga", 0.2516, 0.7497, 0.0837], ["Al", 0.5038, 0.9982, 0.0889], ["Ga", 0.754, 0.2503, 0.0871], ["Al", 0.5037, 0.4965, 0.0842], ["Ga", 0.7589, 0.7426, 0.0875], ["As", 0.1272, 0.3812, 0.0418], ["As", 0.3838, 0.1359, 0.0505], ["As", 0.141, 0.8816, 0.0363], ["As", 0.373, 0.6141, 0.0372], ["As", 0.6406, 0.3763, 0.0416], ["As", 0.8854, 0.1335, 0.0395], ["As", 0.6375, 0.8765, 0.0481], ["As", 0.8876, 0.6281, 0.0424], ["Al", 0.9811, 0.2902, 0.9971], ["Ga", 0.2956, 0.014, 0.9987], ["Al", 0.0298, 0.7299, 0.9947], ["Ga", 0.2256, 0.5086, 0.9884], ["Al", 0.5302, 0.2235, 0.0049], ["Ga", 0.74, 0.0249, 0.0009], ["Al", 0.4844, 0.7746, 0.0073], ["Ga", 0.7754, 0.4965, 0.9967], ["Al", 0.8883, 0.0163, 0.6214], ["Al", 0.08, 0.9053, 0.6476], ["O", 0.198, 0.1573, 0.7958], ["Al", 0.2215, 0.0228, 0.576], ["Al", 0.9514, 0.8455, 0.732], ["Al", 0.4596, 0.2098, 0.5736], ["Al", 0.0051, 0.1045, 0.7125], ["Al", 0.558, 0.9421, 0.9608], ["O", 0.9216, 0.6551, 0.7389], ["Al", 0.5975, 0.1479, 0.4976], ["Al", 0.352, 0.2632, 0.94], ["Al", 0.8261, 0.5049, 0.5619], ["Al", 0.5089, 0.6887, 0.8698], ["O", 0.2901, 0.2171, 0.6526], ["O", 0.4233, 0.0283, 0.8384], ["O", 0.6649, 0.9443, 0.8529], ["Al", 0.6467, 0.7044, 0.7869], ["O", 0.3625, 0.4674, 0.4851], ["Al", 0.8851, 0.9184, 0.9341], ["O", 0.4794, 0.2374, 0.5211], ["O", 0.6898, 0.2052, 0.6754], ["O", 0.8659, 0.5185, 0.799], ["Al", 0.5246, 0.9375, 0.7396], ["Al", 0.4829, 0.7251, 0.6719], ["Al", 0.9652, 0.454, 0.8389], ["O", 0.3373, 0.7287, 0.6545], ["Al", 0.8738, 0.2626, 0.7559], ["O", 0.2709, 0.6012, 0.8746], ["Al", 0.243, 0.3412, 0.6158], ["Al", 0.761, 0.2588, 0.5915], ["N", 0.2792, 0.1111, 0.9492], ["O", 0.3976, 0.2093, 0.8895], ["Al", 0.0119, 0.8644, 0.5458], ["O", 0.1391, 0.1363, 0.5583], ["O", 0.6994, 0.0378, 0.5187], ["Al", 0.3616, 0.4999, 0.8987], ["Al", 0.5313, 0.7852, 0.5798], ["Al", 0.1193, 0.6215, 0.8745], ["Al", 0.268, 0.8523, 0.8521], ["O", 0.6257, 0.7543, 0.5382], ["O", 0.0635, 0.3327, 0.8137], ["O", 0.6984, 0.251, 0.4804], ["Al", 0.3419, 0.0706, 0.6405], ["O", 0.6215, 0.3546, 0.8252], ["O", 0.8078, 0.8981, 0.7197], ["N", 0.4812, 0.3102, 0.7099], ["Al", 0.0883, 0.6032, 0.5714], ["O", 0.9963, 0.9138, 0.6007], ["Al", 0.871, 0.4601, 0.9202], ["Al", 0.3317, 0.3254, 0.6896], ["Al", 0.4194, 0.3206, 0.7619], ["Al", 0.9729, 0.4252, 0.6301], ["O", 0.3008, 0.4442, 0.6556], ["O", 0.2402, 0.9182, 0.8031], ["Al", 0.7485, 0.2843, 0.8436], ["Al", 0.9343, 0.672, 0.7966], ["O", 0.8033, 0.5527, 0.5115], ["O", 0.19, 0.5144, 0.5455], ["O", 0.1292, 0.7866, 0.8691], ["Al", 0.7464, 0.3532, 0.6785], ["Al", 0.1258, 0.1235, 0.9301], ["Al", 0.7528, 0.057, 0.701], ["O", 0.8867, 0.3867, 0.9709], ["O", 0.9978, 0.816, 0.7844], ["Al", 0.2731, 0.789, 0.6096], ["Al", 0.1471, 0.2878, 0.7693], ["O", 0.8476, 0.1271, 0.584], ["O", 0.4769, 0.3012, 0.9649], ["O", 0.4171, 0.9035, 0.986], ["O", 0.0401, 0.0258, 0.8344], ["O", 0.5908, 0.6497, 0.4534], ["N", 0.7459, 0.9839, 0.6484], ["O", 0.4482, 0.5958, 0.7004], ["Al", 0.5556, 0.4925, 0.7203], ["Al", 0.6106, 0.0409, 0.6216], ["Al", 0.3504, 0.3378, 0.5175], ["N", 0.7365, 0.9816, 0.9409], ["Al", 0.4981, 0.2627, 0.8518], ["O", 0.7835, 0.7413, 0.8117], ["Al", 0.6524, 0.0473, 0.8962], ["N", 0.7519, 0.5521, 0.9426], ["Al", 0.0918, 0.9406, 0.7907], ["Al", 0.3372, 0.0714, 0.7951], ["Al", 0.7209, 0.8746, 0.5195], ["O", 0.0193, 0.8677, 0.4849], ["O", 0.5569, 0.6257, 0.8231], ["Al", 0.2984, 0.8215, 0.5155], ["O", 0.398, 0.0185, 0.7487], ["O", 0.5647, 0.9284, 0.5911], ["O", 0.8592, 0.9126, 0.5426], ["O", 0.1445, 0.0932, 0.4594], ["O", 0.7566, 0.702, 0.6645], ["Al", 0.5222, 0.9148, 0.8325], ["O", 0.2243, 0.274, 0.4931], ["O", 0.5075, 0.9992, 0.9129], ["Al", 0.2957, 0.5893, 0.6793], ["O", 0.6678, 0.5961, 0.748], ["O", 0.3755, 0.7859, 0.5649], ["Al", 0.0285, 0.6368, 0.6951], ["O", 0.9364, 0.8117, 0.9652], ["O", 0.5622, 0.8382, 0.6972], ["O", 0.4254, 0.2227, 0.8022], ["O", 0.5879, 0.0858, 0.9892], ["O", 0.1275, 0.221, 0.8848], ["O", 0.6032, 0.4777, 0.4967], ["O", 0.185, 0.9023, 0.5434], ["Al", 0.2213, 0.5452, 0.4947], ["O", 0.8409, 0.3814, 0.8718], ["O", 0.1251, 0.6266, 0.9733], ["O", 0.1728, 0.6072, 0.7077], ["O", 0.6444, 0.4766, 0.6727], ["O", 0.9986, 0.0431, 0.6622], ["Al", 0.0524, 0.9238, 0.8781], ["N", 0.2675, 0.4089, 0.9356], ["O", 0.0513, 0.9819, 0.7401], ["O", 0.0183, 0.7094, 0.5389], ["N", 0.2252, 0.7048, 0.4866], ["O", 0.4895, 0.5949, 0.9116], ["O", 0.3616, 0.8752, 0.4672], ["O", 0.0655, 0.2519, 0.9542], ["O", 0.2697, 0.3345, 0.741], ["O", 0.6096, 0.1884, 0.5934], ["O", 0.3498, 0.3268, 0.5748], ["O", 0.9635, 0.1039, 0.5001], ["Al", 0.5514, 0.1728, 0.6974], ["O", 0.9647, 0.5136, 0.5842], ["Al", 0.6746, 0.6393, 0.5008], ["O", 0.8324, 0.3407, 0.6316], ["O", 0.2356, 0.9737, 0.8843], ["O", 0.5644, 0.8454, 0.7835], ["Al", 0.0874, 0.1797, 0.8356], ["O", 0.8963, 0.865, 0.881], ["O", 0.8599, 0.1304, 0.7267], ["O", 0.5222, 0.0533, 0.4697], ["O", 0.6548, 0.7342, 0.8856], ["O", 0.7576, 0.7795, 0.4791], ["O", 0.8448, 0.2294, 0.8068], ["O", 0.0262, 0.7998, 0.6849], ["O", 0.6176, 0.0579, 0.7282], ["Al", 0.1182, 0.3619, 0.9157], ["Al", 0.6352, 0.6526, 0.9333], ["O", 0.786, 0.3517, 0.5491], ["O", 0.0188, 0.0104, 0.9228], ["O", 0.0639, 0.5592, 0.4705], ["O", 0.0402, 0.6014, 0.828], ["O", 0.6455, 0.186, 0.8712], ["Al", 0.3636, 0.0573, 0.8985], ["O", 0.8547, 0.3875, 0.4561], ["O", 0.3671, 0.0889, 0.5859], ["Al", 0.7228, 0.8402, 0.6782], ["O", 0.5779, 0.7712, 0.963], ["Al", 0.7627, 0.8204, 0.859], ["O", 0.4218, 0.807, 0.8548], ["Al", 0.7415, 0.3987, 0.4972], ["Al", 0.8477, 0.0672, 0.5328], ["Al", 0.0609, 0.714, 0.4864], ["O", 0.5513, 0.6939, 0.6246], ["Al", 0.6781, 0.5982, 0.6379], ["O", 0.037, 0.242, 0.736], ["Al", 0.8156, 0.5273, 0.7474], ["O", 0.7133, 0.5482, 0.5913], ["O", 0.9628, 0.5258, 0.6686], ["Al", 0.1136, 0.1632, 0.5077], ["N", 0.0276, 0.4853, 0.8955], ["O", 0.1509, 0.6991, 0.6075], ["Al", 0.5301, 0.475, 0.8196], ["O", 0.4898, 0.077, 0.6579], ["N", 0.2329, 0.9476, 0.6291], ["N", 0.8043, 0.3806, 0.7285], ["O", 0.0957, 0.3432, 0.6206], ["O", 0.479, 0.4612, 0.7694], ["O", 0.4353, 0.4189, 0.8582]]}, "definitions": "The barrier for holes is the channel's valence edge less the insulator's, and that for electrons is the insulator's conduction edge less the channel's. By our own rule, the glass's valence edge passes over one filled level for every 20 anions, which in oxides usually puts it 0.2 to 0.7 eV under the highest, and with nitrogen can put it further. Its conduction edge passes over up to as many empty levels that are spread over fewer than ten atoms.", "run_times": ["r²SCAN and HSE06 on the channel's crystal in our DFT code (8 atoms): 41 s on 16 vCPUs (AMD EPYC).", "melt, quench and vibrations of the glass with PET-MAD, 6 runs (124 atoms): 1,336 to 3,092 s each on 4 vCPUs (AMD EPYC, Intel Xeon).", "r²SCAN relaxation of the glass in our DFT code, 6 runs (124 atoms): 96 to 401 s each on 16 vCPUs (AMD EPYC, Intel Xeon).", "levels of the glass in our DFT code, once with HSE06 and twice with dielectric-dependent PBE0, 6 runs (124 atoms): 102 to 258 s each on 16 vCPUs (AMD EPYC, Intel Xeon).", "melt and quench of the insulator on the channel with PET-MAD, 10 runs (260 atoms): 708 to 3,206 s each on 16 vCPUs (AMD EPYC, Intel Xeon).", "r²SCAN relaxation of the stack in our DFT code, 10 runs (260 atoms): 185 to 437 s each on 16 vCPUs (AMD EPYC, Intel Xeon)."]}